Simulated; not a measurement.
{"formula": "EuPtAs", "space_group": "I4_1md", "property": "surface energy and work function", "of": {"face": "(0 0 1)", "terminations": ["half a plane of Pt, with Eu at 1.25 Å beneath it as cut", "half a plane of Pt, with As at 1.27 Å beneath it as cut"]}, "method": {"name": "r²SCAN on a slab", "program": "dft", "known_error": "In our r²SCAN tests on four faces of Fe and Ni, work functions were 0.25 to 1.0 eV too low, and Fe's mean surface energy matched measurement; other magnets' are untested."}, "notes": ["The slab was started in the crystal's magnetic order, and no other was tried at the face.", "The surface stress is rough: in our test on one face of a metal, it went from 0.8 to 1.9 N/m with the mesh and the thickness.", "The moments are sizes, for each element's outermost atoms, however deep those lie. Each is within a sphere whose radius is about 0.4 of its atom's shortest bond, so a change in that bond at the face changes the value by that alone.", "The cut leaves half of one plane on each side, and a face that ends in a whole plane can have very different values.", "The cut breaks 16.9 Eu–Pt (3.23 to 3.27 Å), 11.3 Eu–As (3.29 Å) and 8.4 Pt–As (2.46 to 2.48 Å) bonds per nm², for the two new faces together.", "The slab's two sides differ, so its energy and stress are their means, and any pair of numbers is in the order of the terminations.", "The slab is bare and stoichiometric. A learned potential (PET-OMat) chose its cut and starting positions, from which r²SCAN relaxed it, with its middle held. A reconstruction may have been missed, and no other thickness was tried.", "The values leave out spin–orbit coupling.", "The remaining notes are on the crystal's structure and ground state.", "r²SCAN can make the volume of a compound of divalent Eu 5% too small. It also binds trivalent Eu too weakly, by about 0.6 eV for each Eu atom beyond its usual error, in our test against measurement.", "r²SCAN puts europium's filled 4f states too high, which often closes a gap.", "r²SCAN can choose the wrong magnetic order in a metal."], "caution": "The crystal's structure or ground state is in some doubt; see the notes after the results.", "structure": {"cell": {"a": 4.215, "c": 14.988}, "sites": [["Eu", "4a", 0, 0, 0], ["Pt", "4a", 0, 0, 0.4166], ["As", "4a", 0, 0, 0.5817]], "relaxed_in": "r²SCAN", "starting_structure": "a calculated one from the Materials Project", "slab": {"atoms": 48, "thickness_A": 15.0, "surface_cell": {"a": 8.43, "b": 8.43, "gamma": 90.0}}}, "values": {"mean_surface_energy_J_per_m2": 1.3, "work_function_eV": [3.57, 5.04], "mean_tensile_surface_stress_averaged_over_directions_N_per_m": 0.4, "outer_atoms_move_out_from_slab_middle_A": [{"Pt": -0.28}, {"Pt": -0.48}], "moment_within_spheres_of_topmost_atoms_μB": [{"Eu": 6.8}, {"Eu": 6.64}], "their_moment_within_spheres_in_the_crystal_μB": [{"Eu": 6.74}, {"Eu": 6.74}]}, "ground_state": {"method": "r²SCAN", "program": "dft", "energy_above_hull_meV_per_atom": 0, "magnetic_order": "antiferromagnetic", "kind_of_order_is_decided_in_this_method": false}, "notes_on_the_results": {"notes": ["Another cut of this face gives 1.43 J/m², as the mean of its two sides.", "Another cut of this face gives 1.38 J/m², as the mean of its two sides.", "The remaining notes are on the crystal's structure and ground state.", "The magnetic order is undecided, since the lowest states are too close to rank with confidence.", "Spin–orbit coupling takes the ground state's density of states at the Fermi level from 0.73 to 1.20 per eV per atom. So large a change may come from a sharp peak, and is then unreliable."]}, "run_times": {"this_property": ["The learned potential PET-OMat, first guess at the structure, which DFT may not use (24 atoms): 10 s on 4 vCPUs (AMD EPYC).", "The learned potential PET-OMat, screening and relaxations of candidate slabs, 3 runs (at most 96 atoms): from 58 s (1 face) to 2.7 min (10 faces) on 16 vCPUs, summing to 4.8 min.", "r²SCAN relaxation in a fixed cell, 5 runs (48 atoms, spin-polarised, cell with vacuum): from 2.2 min (25 k-points, 4 steps) to 15 min (25 k-points, 6 steps) on 16 vCPUs, summing to 38 min.", "r²SCAN single point, 8 runs (spin-polarised): from 2.4 min (24 atoms, 441 k-points) to 13 min (48 atoms, 49 k-points, cell with vacuum) on 16 vCPUs, summing to 59 min.", "Together these used 27 vCPU-hours.", "These runs were for 5 cuts of its faces together."]}}